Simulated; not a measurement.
{"formula": "Zn3Al2Te6", "space_group": "R3", "property": "second-order optical susceptibility", "method": {"name": "r²SCAN perturbation theory to third order, for the electrons at low frequency with the ions held, on the structure from r²SCAN+rVV10", "program": "The DFT code, with our own scripts for the figures over directions", "known_error": "In our tests on 17 crystals with gaps over 1.5 eV in r²SCAN, a main entry was typically 15% from the one measured with infrared light and at worst 3 times it, in NaNO₂, and small entries were far rougher."}, "notes": ["The response has local fields but no excitons, and keeps r²SCAN's own gap, which is about 2.2 eV on its k-mesh, though a mesh can miss the band edges.", "d is half of χ⁽²⁾, in Voigt's notation with x along a and z along c. Symmetry, and Kleinman's at low frequency, gives the entries that aren't listed, and all change sign in the inverted crystal.", "A powder's d is Kurtz and Perry's root mean square over orientations, which ignores phase matching. The largest d is a size, without its sign.", "The values leave out spin–orbit coupling.", "The remaining notes are on the crystal's structure and ground state.", "The gap in r²SCAN+rVV10 is typically 20 to 30% too narrow, by our tests.", "With spin–orbit coupling a gap in r²SCAN+rVV10 is usually too narrow, so it needn't be nearer the real one than the gap without."], "structure": {"cell": {"a": 7.369, "c": 20.896}, "sites": [["Zn", "9b", 0.0055, 0.3155, 0], ["Al", "3a", 0, 0, 0.1639], ["Al", "3a", 0, 0, 0.4994], ["Te", "3a", 0, 0, 0.2908], ["Te", "3a", 0, 0, 0.6264], ["Te", "3a", 0, 0, 0.9464], ["Te", "9b", 0.0126, 0.3449, 0.4595]], "relaxed_in": "r²SCAN+rVV10", "starting_structure": "a calculated one, made by putting other elements into a structure from the Materials Project or the Crystallography Open Database and relaxing it with the learned potential PET-OMat"}, "values": {"powder_d_pm_per_V": 22.7, "largest_d_with_pump_and_harmonic_polarised_alike_pm_per_V": 49.4, "light_polarised_for_that_d": "along c", "d_pm_per_V": {"d33": 49.4, "d31": -16.8, "d11": -4.02, "d22": -0.19}, "refractive_indices_for_light_polarised": {"across c": 2.703, "along c": 2.744}, "miller_ratio_pm_per_V": 0.087}, "ground_state": {"method": "r²SCAN+rVV10", "program": "dft", "energy_above_hull_meV_per_atom": 19, "magnetic_order": "none"}, "notes_on_the_results": {"notes": ["Miller's ratio is the powder's d over the cube of the mean linear susceptibility. The run bounds its own numerical error at 0.01 pm/V in an entry of d."]}, "run_times": {"this_property": ["r²SCAN DFPT Raman tensors and χ⁽²⁾ with their ground state (11 atoms, 3×3×3 k-mesh, 6×6×6 k-mesh for the density and further k-points of its own for the field's response): 11 min on 16 vCPUs (AMD EPYC)."]}}